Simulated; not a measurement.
{"material": "PtAl₂ on 4H-SiC(000-1)", "family": "contacts to silicon carbide", "design": {"semiconductor": "4H-SiC", "face": "(000-1)", "contact": "PtAl2"}, "name": "PtAl₂ on 4H-SiC(000-1)", "semiconductor": "4H-SiC", "semiconductor_face": "(000-1)", "contact": "PtAl2", "contact_structure": "relaxed from COD 9009032", "contact_space_group": "Fm-3m", "spin": "none, so any magnetic order is left out", "terminating_element": null, "segregated_element": null, "method": "Periodic cells of alternating semiconductor and contact, each with two interfaces and its own orientation of the contact, which takes the strain. The learned potential PET-MAD chose each cell's endings and arrangement. Our DFT code then relaxed all but the semiconductor's middle in r²SCAN (PAW, 480 eV). A barrier joins r²SCAN's Fermi level to the bulk's HSE06 band edges through the electrostatic potential in that middle, with spin–orbit coupling in the valence edge. It is the named face's, and the interface energy is the mean of that face's and the opposite one's. The interface energy is against the bulk semiconductor and the strained contact, whose strain energy is the learned potential's, at the chemical potentials given, which are in the middle of any range that is left free, and against the pure element for any added atoms. That with no reservoir has each cell at the potentials that favour it least, of those that the two crystals allow. A relaxation has settled once its forces are under 0.12 eV/Å and the next step promises under 0.03 eV, or once they are under 0.35 eV/Å and two steps have gained under 0.03 eV.", "check_against_measurements": {"summary": "This method failed its comparison with measurements on such contacts. Against 8 published barriers of cleanly laid or reacted contacts on bare 6H-SiC, it was 0.39 eV off (root mean square), and 0.18 eV too high on average. Seven more, on oxygen-covered 3C-SiC, were 0.71 eV too low. Over all 15, the difference between two contacts was 0.51 eV off, which is worse than the 0.41 eV of predicting none, and had the right sign in only 12 of 23 pairs that differ by 0.2 eV or more. Most compounds, and interface energies, are unchecked. The calculated gaps are 0.11 to 0.14 eV under the measured ones in Hara's thesis (Kyoto University). So these values are this method's, and aren't known to be a real contact's.", "properties": {}}, "notes": ["with one cell, the barrier is that of the arrangement found, and another search could give a different one", "on this polar face the barrier is rough, as the potential's slope in the semiconductor's middle is followed in a straight line to the face", "every interface is clean and at 0 K; the search lets the outer 3 to 4 Å of each crystal mix, which for a reactive metal can take up most or all of the contact, as that may be only 11 Å thick", "the search is short and can miss the lowest arrangement, and the barriers have no image lowering or band bending", "the k-mesh is shifted to leave out the zone's centre, so states at a band's very edge aren't sampled; a negative barrier means that the Fermi level lies in the band, and its size is rough", "VASP supplied the band edges' small steps from the k-mesh to the true extrema, and the spin–orbit shift", "the search could add or remove outer atoms, so the element that meets the contact needn't be the one that usually ends this face"], "electron_barrier_eV": 1.29, "hole_barrier_eV": 1.85, "hse06_band_gap_eV": 3.14, "interface_energy_J_per_m2": 2.0, "interface_energy_with_no_reservoir_J_per_m2": 3.25, "values_are": "means over the cells", "cells_without_a_result": 0, "barrier_standard_error_eV": 0.27, "barrier_standard_error_is": "from the 0.27 eV by which such a contact's cells usually scatter", "chemical_potentials_against_the_elements_eV": {"Si": -0.36, "C": -0.36, "Pt": -1.45, "Al": -0.73}, "cells": [{"contact_face": "(111)", "contact_strains_percent": [-2.5, -2.5], "area_angstrom2": 57.4, "formula": "C56Al32Pt20Si65", "electron_barrier_eV": 1.29, "hole_barrier_eV": 1.85, "interface_energy_J_per_m2": 2.0, "rough_electron_barrier_at_the_opposite_face_eV": 1.73, "k_mesh": [4, 4, 1], "largest_force_eV_per_angstrom": 0.086, "relaxation_settled": true, "thickest_mixed_layer_angstrom": 0.0, "contact_atoms": 52, "contact_atoms_over_3.6_angstrom_from_the_semiconductors": 36, "structure_from_the_learned_potential": {"lattice_angstrom": [[6.152, 5.327, 0.0], [-7.689, 2.664, 0.0], [5.235, 0.612, 38.23]], "species": ["Al", "Al", "Al", "Al", "Al", "Al", "Al", "Al", "Pt", "Pt", "Pt", "Pt", "Si", "Si", "Si", "Si", "Si", "Si", "Si", "Si", "Si", "C", "C", "C", "C", "C", "C", "C", "Si", "Si", "Si", "Si", "Si", "Si", "Si", "C", "C", "C", "C", "C", "C", "C", "Si", "Si", "Si", "Si", "Si", "Si", "Si", "C", "C", "C", "C", "C", "C", "C", "Si", "Si", "Si", "Si", "Si", "Si", "Si", "C", "C", "C", "C", "C", "C", "C", "Si", "Si", "Si", "Si", "Si", "Si", "Si", "C", "C", "C", "C", "C", "C", "C", "Si", "Si", "Si", "Si", "Si", "Si", "Si", "C", "C", "C", "C", "C", "C", "C", "Si", "Si", "Si", "Si", "Si", "Si", "Si", "C", "C", "C", "C", "C", "C", "C", "Si", "Si", "Si", "Si", "Si", "Si", "Si", "C", "C", "C", "C", "C", "C", "C", "Si", "Si", "Si", "Si", "Si", "Si", "Si", "Pt", "Pt", "Pt", "Pt", "Al", "Al", "Al", "Al", "Al", "Al", "Al", "Al", "Pt", "Pt", "Pt", "Pt", "Al", "Al", "Al", "Al", "Al", "Al", "Al", "Al", "Pt", "Pt", "Pt", "Pt", "Al", "Al", "Al", "Al", "Al", "Al", "Al", "Al", "Pt", "Pt", "Pt", "Pt"], "cartesian_positions_angstrom": [[-1.355, 2.496, -15.487], [1.7, 5.177, -15.446], [-5.263, 3.848, -15.409], [-2.191, 6.462, -15.366], [3.956, 5.67, -13.82], [0.306, 6.971, -13.767], [-3.053, 4.008, -13.754], [1.079, 2.996, -13.756], [-1.237, 2.507, -12.922], [-2.573, 6.253, -12.806], [1.794, 5.184, -12.801], [-5.302, 3.836, -12.687], [-0.667, 4.809, -12.523], [0.038, 0.484, -12.489], [3.001, 5.322, -10.505], [-3.023, 5.4, -10.478], [-1.505, 2.645, -10.479], [-4.657, 2.762, -10.469], [1.603, 2.568, -10.416], [-0.011, 5.286, -10.327], [6.141, 5.338, -10.25], [-3.051, 3.589, -9.865], [1.514, 6.268, -9.817], [3.086, 3.554, -9.811], [-1.605, 0.877, -9.782], [0.046, 3.49, -9.769], [-1.519, 6.219, -9.689], [-6.154, 3.54, -9.634], [-3.068, 3.568, -7.932], [3.082, 3.558, -7.906], [1.533, 6.238, -7.897], [-1.565, 0.89, -7.885], [0.016, 3.528, -7.879], [-1.533, 6.213, -7.828], [-6.147, 3.552, -7.797], [1.544, 4.449, -7.275], [-3.088, 1.797, -7.27], [-1.53, 4.426, -7.26], [-4.596, 4.453, -7.252], [4.605, 4.445, -7.248], [-0.017, 1.768, -7.232], [0.005, 7.098, -7.216], [-0.007, 1.777, -5.346], [1.542, 4.444, -5.366], [-4.604, 4.447, -5.356], [4.608, 4.444, -5.354], [-3.08, 1.784, -5.364], [-1.537, 4.434, -5.359], [0.004, 7.099, -5.337], [-6.149, 3.555, -4.721], [3.075, 3.555, -4.721], [-3.074, 3.553, -4.72], [-1.542, 6.214, -4.721], [-1.544, 0.891, -4.72], [0.003, 3.555, -4.724], [1.543, 6.214, -4.719], [-6.152, 3.552, -2.832], [3.076, 3.552, -2.832], [-3.076, 3.552, -2.832], [-1.538, 6.215, -2.832], [-1.538, 0.888, -2.832], [0.0, 3.552, -2.832], [1.538, 6.215, -2.832], [-4.614, 2.664, -2.209], [-3.076, 5.327, -2.209], [-1.538, 2.664, -2.209], [0.0, 5.327, -2.209], [0.0, 0.0, -2.209], [1.538, 2.664, -2.209], [3.076, 5.327, -2.209], [-4.614, 2.664, -0.315], [-3.076, 5.327, -0.315], [-1.538, 2.664, -0.315], [0.0, 5.327, -0.315], [0.0, 0.0, -0.315], [1.538, 2.664, -0.315], [3.076, 5.327, -0.315], [-6.152, 3.552, 0.315], [3.076, 3.552, 0.315], [-3.076, 3.552, 0.315], [-1.538, 6.215, 0.315], [-1.538, 0.888, 0.315], [0.0, 3.552, 0.315], [1.538, 6.215, 0.315], [-6.152, 3.552, 2.203], [3.076, 3.552, 2.203], [-3.076, 3.552, 2.203], [-1.538, 6.215, 2.203], [-1.538, 0.888, 2.203], [0.0, 3.552, 2.203], [1.538, 6.215, 2.203], [0.0, 1.776, 2.826], [1.538, 4.44, 2.826], [-4.614, 4.44, 2.826], [4.614, 4.44, 2.826], [-3.076, 1.776, 2.826], [-1.538, 4.44, 2.826], [0.0, 7.103, 2.826], [0.005, 1.784, 4.72], [1.544, 4.431, 4.72], [-4.624, 4.439, 4.72], [4.614, 4.425, 4.727], [-3.076, 1.775, 4.697], [-1.526, 4.447, 4.728], [-0.013, 7.108, 4.728], [-6.165, 3.558, 5.387], [3.076, 3.535, 5.388], [-3.075, 3.559, 5.309], [-1.539, 6.214, 5.406], [-1.532, 0.882, 5.309], [0.014, 3.558, 5.386], [1.531, 6.212, 5.309], [-3.08, 3.558, 7.169], [-1.532, 0.884, 7.169], [1.532, 6.206, 7.17], [0.01, 3.562, 7.299], [-6.169, 3.552, 7.301], [3.081, 3.533, 7.302], [-1.539, 6.213, 7.327], [-1.547, 2.65, 7.764], [-4.6, 2.658, 7.765], [3.07, 5.337, 7.767], [0.03, 5.338, 7.937], [-0.029, 0.018, 7.939], [-3.08, 5.29, 7.939], [1.537, 2.662, 7.991], [-1.91, 2.692, 9.588], [3.291, 5.631, 9.592], [-4.462, 2.323, 9.591], [0.318, 5.729, 9.806], [5.64, 5.41, 9.809], [-2.888, 4.84, 9.81], [1.542, 2.668, 9.908], [-1.543, 6.216, 11.239], [-0.412, 2.098, 11.246], [-4.681, 3.914, 11.252], [2.018, 4.653, 11.253], [-3.086, 1.787, 12.16], [-3.789, 6.002, 12.31], [-6.761, 2.938, 12.311], [-0.235, 4.386, 12.313], [-0.727, 2.138, 13.838], [-4.566, 3.636, 13.843], [2.213, 4.895, 13.842], [-1.544, 6.218, 13.905], [-3.075, 1.782, 14.755], [-6.869, 3.085, 14.868], [-0.052, 4.405, 14.867], [-3.856, 5.837, 14.871], [1.533, 2.665, 15.78], [-2.359, 3.997, 15.761], [4.628, 5.375, 15.763], [0.796, 6.624, 15.753], [-3.074, 1.783, 17.376], [-6.909, 3.104, 17.428], [-0.013, 4.428, 17.425], [-3.853, 5.792, 17.432], [0.78, 6.646, 18.337], [4.615, 5.348, 18.355], [-2.317, 3.998, 18.35], [1.528, 2.662, 18.373], [-0.784, 2.23, 19.324], [-4.616, 3.546, 19.281], [2.314, 4.88, 19.296], [-1.539, 6.226, 19.289], [0.789, 6.653, 20.913], [4.602, 5.341, 20.949], [-2.297, 4.01, 20.939], [1.515, 2.652, 20.948], [-1.508, 6.244, 21.879], [2.289, 4.864, 21.882], [-4.606, 3.543, 21.85], [-0.795, 2.226, 21.931]]}, "structure_relaxed_in_r2scan": {"lattice_angstrom": [[6.152, 5.327, 0.0], [-7.689, 2.664, 0.0], [5.365, 0.628, 38.162]], "species": ["Al", "Al", "Al", "Al", "Al", "Al", "Al", "Al", "Pt", "Pt", "Pt", "Pt", "Si", "Si", "Si", "Si", "Si", "Si", "Si", "Si", "Si", "C", "C", "C", "C", "C", "C", "C", "Si", "Si", "Si", "Si", "Si", "Si", "Si", "C", "C", "C", "C", "C", "C", "C", "Si", "Si", "Si", "Si", "Si", "Si", "Si", "C", "C", "C", "C", "C", "C", "C", "Si", "Si", "Si", "Si", "Si", "Si", "Si", "C", "C", "C", "C", "C", "C", "C", "Si", "Si", "Si", "Si", "Si", "Si", "Si", "C", "C", "C", "C", "C", "C", "C", "Si", "Si", "Si", "Si", "Si", "Si", "Si", "C", "C", "C", "C", "C", "C", "C", "Si", "Si", "Si", "Si", "Si", "Si", "Si", "C", "C", "C", "C", "C", "C", "C", "Si", "Si", "Si", "Si", "Si", "Si", "Si", "C", "C", "C", "C", "C", "C", "C", "Si", "Si", "Si", "Si", "Si", "Si", "Si", "Pt", "Pt", "Pt", "Pt", "Al", "Al", "Al", "Al", "Al", "Al", "Al", "Al", "Pt", "Pt", "Pt", "Pt", "Al", "Al", "Al", "Al", "Al", "Al", "Al", "Al", "Pt", "Pt", "Pt", "Pt", "Al", "Al", "Al", "Al", "Al", "Al", "Al", "Al", "Pt", "Pt", "Pt", "Pt"], "cartesian_positions_angstrom": [[-1.453, 2.474, -15.43], [1.61, 5.182, -15.361], [-5.329, 3.83, -15.336], [-2.293, 6.473, -15.354], [3.883, 5.627, -13.726], [0.189, 6.957, -13.761], [-3.095, 4.104, -13.687], [1.058, 2.994, -13.699], [-1.282, 2.512, -12.907], [-2.358, 6.332, -12.777], [1.695, 5.209, -12.705], [-5.352, 3.786, -12.688], [-0.666, 4.733, -12.518], [-0.004, 0.57, -12.517], [3.006, 5.314, -10.484], [-3.037, 5.393, -10.468], [-1.522, 2.639, -10.458], [-4.672, 2.759, -10.467], [1.596, 2.585, -10.417], [-0.008, 5.284, -10.316], [6.137, 5.326, -10.256], [-3.067, 3.585, -9.856], [1.516, 6.267, -9.809], [3.085, 3.552, -9.807], [-1.604, 0.867, -9.771], [0.035, 3.492, -9.756], [-1.523, 6.212, -9.689], [-6.175, 3.544, -9.642], [-3.073, 3.566, -7.923], [3.082, 3.554, -7.896], [1.532, 6.236, -7.889], [-1.568, 0.884, -7.876], [0.013, 3.525, -7.873], [-1.535, 6.211, -7.827], [-6.156, 3.548, -7.805], [1.543, 4.447, -7.268], [-3.089, 1.793, -7.262], [-1.534, 4.425, -7.252], [-4.604, 4.448, -7.248], [4.608, 4.44, -7.238], [-0.02, 1.764, -7.227], [0.003, 7.096, -7.212], [-0.008, 1.774, -5.344], [1.541, 4.441, -5.362], [-4.607, 4.443, -5.353], [4.608, 4.442, -5.348], [-3.081, 1.783, -5.359], [-1.538, 4.433, -5.356], [0.002, 7.098, -5.336], [-6.152, 3.552, -4.718], [3.074, 3.551, -4.719], [-3.075, 3.552, -4.718], [-1.542, 6.212, -4.718], [-1.545, 0.891, -4.718], [0.002, 3.553, -4.721], [1.54, 6.213, -4.717], [-6.152, 3.552, -2.832], [3.076, 3.552, -2.832], [-3.076, 3.552, -2.832], [-1.538, 6.215, -2.832], [-1.538, 0.888, -2.832], [0.0, 3.552, -2.832], [1.538, 6.215, -2.832], [-4.614, 2.664, -2.209], [-3.076, 5.327, -2.209], [-1.538, 2.664, -2.209], [0.0, 5.327, -2.209], [0.0, 0.0, -2.209], [1.538, 2.664, -2.209], [3.076, 5.327, -2.209], [-4.614, 2.664, -0.315], [-3.076, 5.327, -0.315], [-1.538, 2.664, -0.315], [0.0, 5.327, -0.315], [0.0, 0.0, -0.315], [1.538, 2.664, -0.315], [3.076, 5.327, -0.315], [-6.152, 3.552, 0.315], [3.076, 3.552, 0.315], [-3.076, 3.552, 0.315], [-1.538, 6.215, 0.315], [-1.538, 0.888, 0.315], [0.0, 3.552, 0.315], [1.538, 6.215, 0.315], [-6.152, 3.552, 2.203], [3.076, 3.552, 2.203], [-3.076, 3.552, 2.203], [-1.538, 6.215, 2.203], [-1.538, 0.888, 2.203], [0.0, 3.552, 2.203], [1.538, 6.215, 2.203], [0.0, 1.776, 2.826], [1.538, 4.44, 2.826], [-4.614, 4.44, 2.826], [4.614, 4.44, 2.826], [-3.076, 1.776, 2.826], [-1.538, 4.44, 2.826], [0.0, 7.103, 2.826], [0.004, 1.784, 4.72], [1.541, 4.433, 4.719], [-4.625, 4.441, 4.72], [4.614, 4.427, 4.727], [-3.077, 1.777, 4.699], [-1.528, 4.449, 4.727], [-0.015, 7.11, 4.727], [-6.165, 3.559, 5.384], [3.075, 3.539, 5.382], [-3.075, 3.561, 5.307], [-1.54, 6.216, 5.405], [-1.534, 0.884, 5.309], [0.011, 3.56, 5.382], [1.529, 6.215, 5.307], [-3.078, 3.561, 7.164], [-1.532, 0.886, 7.167], [1.53, 6.21, 7.164], [0.006, 3.569, 7.295], [-6.172, 3.553, 7.298], [3.081, 3.536, 7.295], [-1.543, 6.217, 7.331], [-1.552, 2.651, 7.766], [-4.596, 2.661, 7.761], [3.066, 5.345, 7.764], [0.031, 5.351, 7.942], [-0.039, 0.02, 7.942], [-3.08, 5.287, 7.94], [1.534, 2.666, 7.971], [-1.878, 2.688, 9.599], [3.264, 5.613, 9.596], [-4.442, 2.357, 9.588], [0.332, 5.744, 9.817], [5.624, 5.402, 9.824], [-2.903, 4.822, 9.818], [1.539, 2.668, 9.876], [-1.55, 6.196, 11.262], [-0.358, 2.104, 11.256], [-4.739, 3.935, 11.263], [2.002, 4.602, 11.264], [-3.082, 1.776, 12.214], [-3.778, 5.974, 12.353], [-6.795, 2.91, 12.358], [-0.247, 4.386, 12.343], [-0.718, 2.122, 13.846], [-4.557, 3.616, 13.841], [2.229, 4.891, 13.857], [-1.543, 6.19, 13.916], [-3.073, 1.777, 14.776], [-6.858, 3.056, 14.884], [-0.05, 4.37, 14.872], [-3.88, 5.822, 14.872], [1.523, 2.639, 15.795], [-2.372, 4.0, 15.755], [4.612, 5.351, 15.758], [0.793, 6.59, 15.766], [-3.05, 1.776, 17.388], [-6.884, 3.097, 17.443], [0.018, 4.424, 17.43], [-3.846, 5.798, 17.432], [0.794, 6.643, 18.336], [4.629, 5.344, 18.342], [-2.309, 4.012, 18.324], [1.538, 2.651, 18.377], [-0.792, 2.237, 19.292], [-4.603, 3.542, 19.291], [2.326, 4.876, 19.279], [-1.535, 6.219, 19.284], [0.855, 6.659, 20.896], [4.664, 5.342, 20.925], [-2.255, 4.026, 20.92], [1.589, 2.67, 20.925], [-1.442, 6.26, 21.871], [2.347, 4.885, 21.865], [-4.578, 3.548, 21.853], [-0.732, 2.243, 21.873]]}}], "notes_on_the_results": {"notes": ["the search could add or remove atoms at the chemical potentials given, as if from a reservoir, and the interface energy includes what that gained; had the two crystals been their only source, with pure elements left over, the same cells would give 3.25 J/m², or less if those elements reacted in turn"]}, "run_times": ["structure search with the learned potential PET-MAD (173 atoms): 1,063 s on 16 vCPUs (AMD EPYC).", "r²SCAN relaxation in our DFT code (173 atoms): 132 s on 16 vCPUs (AMD EPYC).", "r²SCAN single point in our DFT code (173 atoms): 319 s on 16 vCPUs (AMD EPYC)."]}